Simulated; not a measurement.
{"property": "core-level binding energies and their shifts (XPS)", "surface": "Si(100)-(2×1), with one OH and one H on each dimer, and every OH on the same side of the row", "species": "HBr (hydrogen bromide), after a reaction on the surface. It is split into Br (with no bond to the surface) and H (bonded to the surface's O). Within the adsorbate 1 Br–H bond opened.", "series": ["Core levels of the products of the adsorption of the hydrides of Ge, As, Se and Br on Si(100)-(2×1), with one OH and one H on each dimer, and every OH on the same side of the row, changing the element", "Core levels of the products of the adsorption of the hydrogen halides on Si(100)-(2×1), with one OH and one H on each dimer, and every OH on the same side of the row, changing the halogen", "Core levels of the products of the adsorption of HBr on the hydroxylated (100) faces of Si and Ge, changing the share of Ge", "Core levels of the products of the adsorption of HBr on Si(100), changing how the surface is ended"], "slab": "The slab was cut from the bulk crystal, with 7 atomic layers and an H-capped back. The lowest 2 layers and their H are held. The best arrangements from annealing with the learned potential PET-MAD-S were at most 0.01 eV lower in DFT. Here its cell has 56 Si, 25 H, 4 O and Br in all, on 1.18 nm², which makes 0.85 of the added species per nm². The clean face is metastable, as a rearranged form of a slab of 84 atoms lies about 0.8 eV lower in r²SCAN+rVV10.", "definition": "A binding energy is the energy that takes one electron out of that atom's core shell, with the other electrons relaxed and the nuclei held, as in the main line of an X-ray photoelectron spectrum (XPS). It counts from the clean face's vacuum level, with the substrate's own lines held where they are on the clean face, as spectra are aligned in practice. A measured spectrum counts from the sample's Fermi level, and so lies several eV lower, so it's the distances between the lines here, the substrate's included, that compare with one. A shift is this line less the other, so that a positive one is a higher binding energy. Its initial-state part is the change in the depth of the shell's Kohn–Sham level without a hole, and its final-state part is the rest, which is negative where the hole is better screened. Satellites, multiplets and vibrations are left out.", "method": "Plane-wave PAW DFT in VASP 6.6.1, in r²SCAN, HSE06 and PBEsol, all on that one structure, with a cutoff of 450 eV, real-space projectors, Gaussian smearing of 0.05 eV, a shifted 2×2 mesh, and the Coulomb kernel cut off across the vacuum. The PAW files are Si_GW, H, O and Br_GW. Each energy is the difference of two self-consistent total energies, with and without the hole (ΔSCF). The hole is spherical and has no spin, and the rest of the core is frozen. The runs have no spin. The electron leaves the slab. Our own classical correction turns the thin slab, with a hole in every cell, into a thick solid with one hole. It treats the hole as a charge in a layered dielectric (after Komsa and Pasquarello, Phys. Rev. Lett. 110, 095505, 2013), whose permittivity is the slab's own answer to a field in r²SCAN. With a hole the bands' fillings are held, with few or no empty bands, so VASP's warnings of too few bands and of their order are expected. The energy is minimised until a step gains under 3 meV, or for at most 16 steps (twice, if those still gain over 30), in PBEsol from the ground state's orbitals, and then in each other functional from the last one's. That aims at the state which grows out of the ground state, though where the hole pulls an empty level down, electrons can drift into it. HSE06 took one point of that mesh, plus r²SCAN's change from there to the whole mesh. Charges are Bader's, from critic2, and count the hole's own. They're only a rough guide to a shift, since a hole makes its atom's basin swell, and the border between two atoms of one element moves easily. So a species' gain of Bader electrons overstates what the hole draws from the slab, most of all where its atom is bonded to the surface. A bond here is a distance within about 0.4 Å of the sum of two covalent radii.", "scale": "The calculation gives only differences, so each functional is made to match one measured line of each element, which no shift depends on: Br 3d5/2 at 77.36 eV in HBr gas (as given by Beach, 1985); O 1s at 539.9 eV in H2O gas (as given by Ozaki et al., 2016); Si 2p3/2 at 107.1 eV in SiH4 gas (our estimate from the 107.3 eV that Ozaki et al., 2016 give for Si 2p, which we take for the doublet's centre).", "known_errors": "Our lab check was on bare and ended faces of Si, Ge, diamond and SiC, small organic molecules on Si and Ge, and bare III–V faces. r²SCAN missed 31 measured shifts between two lines of one element in one sample by 0.12 eV on average, or 25% of their mean size (HSE06 by 0.12 eV and PBEsol by 0.14 eV), and by 0.6 at most, and had the right sign in 24 of the 25 of 0.2 eV or more. It missed 6 distances between lines of unlike elements by 0.17 eV on average, or 0.06% (HSE06 by 0.16 eV and PBEsol by 0.24 eV), and by 0.3 at most. In a change of those from one species or surface to another it missed by 0.23 eV, or 25% of the changes' mean size. That met our own marks. It had no case like this one, with such a species on this sort of substrate, so these values' errors may be larger. On the molecules by which we chose the PAW files, r²SCAN's shifts differed on average from those of all-electron PySCF, whose whole core relaxes, by 0.08 eV for Br (3%; 4 molecules; 0.01 eV in the final-state part alone), 0.03 eV for O (2%; 8 molecules; 0.05 eV in the final-state part alone) and 0.18 eV for Si (7%; 6 molecules; 0.11 eV in the final-state part alone). In tests on a few insulators and semiconductors, a line moved by 0.03 eV on average and 0.16 at most with the holes twice as far apart, at the same coverage (21 holes, in PBEsol); by 0.03 eV on average and 0.10 at most with a thicker slab (9 holes, in PBEsol); by 0.01 eV on average and 0.08 at most with a finer k-mesh (15 holes, in PBEsol); by 0.03 eV on average and 0.13 at most with a cutoff of 600 eV and exact projectors (9 holes, in r²SCAN). No shift of a surface species from a free molecule was checked against measurements, and such a one also has the error of the face's vacuum level. The lines are for this coverage, and include the field of the species in the other cells. In three PBEsol tests outside metals, a quarter of the coverage moved a line by 0.14 to 0.37 eV, or 14 to 27% of the species' change to the vacuum level. A line also depends on its structure: bonds 0.02 Å shorter moved one molecule's Hf 4f by 0.22 eV.", "substrate": {"about": "Its own lines are of a hole on one atom near the clean slab's middle, which is only 6 Å under its outermost atoms, moved by their initial-state shifts to the mean of that element's atoms there.", "binding_energy_eV": {"Si 2p3/2": {"r²SCAN": 103.57, "HSE06": 103.68, "PBEsol": 103.71}}, "standard_deviation_of_those_atoms'_levels_in_r²SCAN_eV": {"Si": 0.15}, "electronic_permittivity_in_the_slab's_middle_in_r²SCAN": 11.0, "change_of_the_vacuum_level_from_the_clean_face's_in_r²SCAN_eV": 0.49}, "lines": [{"line": "Br 3d5/2", "atom": "Br1", "which_is": "Br in HBr, bonded to H", "atoms_like_it_with_itself": 1, "bond_lengths_ang": {"H": [1.78]}, "hydrogen_bonds": ["accepted from O, 2.25 Å from the H"], "height_over_the_clean_face's_outermost_heavy_atom_ang": 0.6, "binding_energy_eV": {"r²SCAN": 72.8, "HSE06": 72.77, "PBEsol": 72.87}, "shifts": [{"from": "free HBr's Br bonded to H", "eV": {"r²SCAN": -4.56, "HSE06": -4.59, "PBEsol": -4.49}, "initial-state_part_in_r²SCAN_eV": -1.97, "final-state_part_in_r²SCAN_eV": -2.59}], "in_r²SCAN": {"bader_charge_without_and_with_the_hole_e": [-0.63, 0.1], "species'_gain_of_bader_electrons_with_the_hole": 0.23, "correction_for_the_hole's_images_already_included_eV": 2.79}}, {"line": "O 1s", "atom": "O2", "which_is": "surface O bonded to 2 H and Si", "atoms_like_it_with_itself": 1, "bond_lengths_ang": {"H": [0.98, 1.13], "Si": [1.77]}, "hydrogen_bonds": ["donated to O, 2.06 Å from the H"], "height_over_the_clean_face's_outermost_heavy_atom_ang": 0.0, "binding_energy_eV": {"r²SCAN": 538.23, "HSE06": 538.2, "PBEsol": 538.12}, "in_r²SCAN": {"bader_charge_without_and_with_the_hole_e": [-1.46, -0.9], "correction_for_the_hole's_images_already_included_eV": 2.6}}], "agreement_of_the_functionals": {"shifts_whose_sign_they_agree_on": 1, "shifts_whose_sign_they_disagree_on": 0, "their_mean_span": "0.10 eV, or 2% of the shifts' mean size"}, "clean_face's_top_atoms'_binding_energies_in_r²SCAN_eV": ["O bonded to H and Si, 0.0 Å deep: 536.60"], "structure": {"about": "In Å, with z along the outward normal. The atoms with lines are numbered, and the rest of the species and the slab's nearest atoms follow.", "cell_ang": [[10.872, 0.0, 0.0], [0.0, 10.872, 0.0], [0.0, 0.0, 22.0]], "atoms": ["Br1 0.00 0.00 0.00", "O2 2.83 0.08 -0.63", "H 1.75 0.12 -0.29", "H 3.34 0.88 -0.43", "Si 3.06 -0.56 -2.27", "H -0.28 -2.23 -0.21", "O 4.87 2.25 -0.68", "H -0.39 2.91 -0.72", "O -0.36 -3.14 -0.57", "H -3.19 0.05 -0.72", "Si 3.92 1.22 -3.51", "Si 4.72 -2.29 -2.17", "Si 1.14 -1.49 -3.26", "H 5.05 -2.60 -0.75"]}, "run_times": ["the ground state of a slab in VASP, in PBEsol and then r²SCAN, with its answer to a field (86 atoms): 393 s on 16 vCPUs (AMD EPYC).", "the ground state of a slab in VASP, in PBEsol and then r²SCAN and then HSE06 (86 atoms): 652 s on 16 vCPUs (AMD EPYC).", "a core hole of a slab in VASP, in PBEsol and then r²SCAN, 2 runs (86 atoms): 204 to 206 s each on 16 vCPUs (AMD EPYC, Intel Xeon).", "a core hole of a slab in VASP, in PBEsol and then r²SCAN and then HSE06, 2 runs (86 atoms): 247 to 431 s each on 16 vCPUs (AMD EPYC, Intel Xeon)."]}